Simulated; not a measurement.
{"formula": "YAg2Sn2", "space_group": "P4/nmm", "property": "plasma frequency and Fermi velocity", "method": {"name": "r²SCAN", "program": "The DFT code and BoltzTraP2 26.3.1", "known_error": "In our tests on 28 metals, its plasma frequencies missed the measured ones by 13% in the median and were mostly too high, most of all in the magnets Fe and FeSn, at 1.7 and 2.6 times the measured."}, "notes": ["BoltzTraP2 interpolated the bands from 3872 irreducible k-points. The sums over the Fermi surface are at 300 K, without spin–orbit coupling. The plasma frequency is Drude's, unscreened. All electrons are taken to have one mean free path λ, which isn't calculated. Correlations that make electrons heavier are left out.", "The remaining notes are on the crystal's structure and ground state.", "r²SCAN puts grey tin, the reference for Sn, about 0.1 eV per atom too far below white tin, the metal (against the real difference in Mehl et al., arXiv:2010.07168). So a metal's formation energy can be about 0.1 eV too high for each Sn atom, as our fit to measured intermetallics also finds, with a wide scatter. That changes its energy above the hull only where elemental Sn is a competing phase."], "structure": {"origin_choice": 2, "cell": {"a": 4.391, "c": 12.241}, "sites": [["Y", "2c", 0.25, 0.25, 0.2222], ["Ag", "2a", 0.75, 0.25, 0], ["Ag", "2c", 0.25, 0.25, 0.646], ["Sn", "2b", 0.75, 0.25, 0.5], ["Sn", "2c", 0.25, 0.25, 0.8602]], "relaxed_in": "r²SCAN", "starting_structure": "a guess, made by putting other elements into a known structure and scaling its cell"}, "values": {"plasma_frequency_eV": 4.09, "rms_fermi_velocity_1e5_m_per_s": 7.17, "resistivity_times_mean_free_path_1e-16_ohm_m2": 23.1, "lowest_plasma_frequency_eV": 1.65, "highest_plasma_frequency_eV": 4.87, "resistivity_times_mean_free_path_along_best_axis_1e-16_ohm_m2": 16.6, "resistivity_times_mean_free_path_along_worst_axis_1e-16_ohm_m2": 106}, "ground_state": {"method": "r²SCAN", "program": "dft", "energy_above_hull_meV_per_atom": 112, "magnetic_order": "none"}, "notes_on_the_results": {"notes": ["The plasma frequency is 4.87 eV in the ab plane and 1.65 along c, with a root mean square of 4.09. On their own k-mesh, these sums have 0.29 states per eV and atom at the Fermi level.", "The resistivity times λ is 16.6 × 10⁻¹⁶ Ω m² in the ab plane and 106 along c, with a harmonic mean of 23.1."]}, "run_times": {"this_property": ["r²SCAN single point with band energies (10 atoms, 196 k-points, bands at 45 k-points): 25 s on 4 vCPUs (Intel Xeon).", "r²SCAN single point with band energies, 13 runs (10 atoms, 196 k-points): from 9 s (bands at 98 k-points) to 64 s (bands at 1,291 k-points) on 16 vCPUs, summing to 6.7 min.", "BoltzTraP2, band interpolation and Boltzmann transport, 5 runs (10 atoms): from 5 s (4 bands, 45 irreducible k-points) to 21 s (5 bands, 1,440 irreducible k-points) on 4 vCPUs (AMD EPYC), summing to 46 s.", "BoltzTraP2, band interpolation and Boltzmann transport (10 atoms, 5 bands, 3,872 irreducible k-points): 71 s on 32 vCPUs (AMD EPYC).", "Together these used 2.5 vCPU-hours."]}}